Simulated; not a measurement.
{"formula": "Sr4PdPt", "space_group": "I4_1/amd", "property": "optical response and colour of a metal", "method": {"name": "r²SCAN", "program": "dft", "known_error": "In our tests on 21 metals, its reflectance near 633 nm missed the measured one by 4 percentage points in the median, but by 19 to 28 in copper, TiN and AuAl₂, and in an earlier test by 38 in VN."}, "notes": ["The spectrum is that of independent particles, without local fields or spin–orbit coupling. The free electrons' damping isn't calculated, but taken as 0.1 eV. The transitions between bands are smeared by 0.1 eV, and their lifetimes, which would smooth peaks and dips, are left out.", "A reflectance is a flat surface's at normal incidence, and the colour is that of its mirror reflection in daylight. They and ε are means over polarisations. The film is free-standing and has that mean ε, and the sunlight is AM1.5G. The sphere is far smaller than the wavelength, and a value for a range is a mean over photon energy. The dip is the lowest clear local minimum from 390 to 750 nm, and its place is only rough.", "The lowest plasmon is taken as the first energy at which ε₁ rises through zero with an ε₂ under 2, or under 5 if that zero is sharp. The strongest peak of energy loss can lie far higher."], "structure": {"origin_choice": 2, "cell": {"a": 7.407, "c": 14.789}, "sites": [["Sr", "16f", 0.2532, 0, 0], ["Pd", "4a", 0, 0.75, 0.125], ["Pt", "4b", 0, 0.25, 0.375]], "relaxed_in": "r²SCAN", "starting_structure": "a calculated one from the Alexandria database"}, "values": {"unscreened_plasma_energy_of_free_electrons_eV": 1.76, "polarisation_of_plasmon_and_onset": "none, as they are those of the mean ε", "lowest_plasmon_eV": 5.37, "interband_onset_eV": null, "reflectance_percent": {"450 nm": 40, "550 nm": 73, "633 nm": 69, "650 nm": 67}, "permittivity_at_633_nm": {"ε1": -12, "ε2": 13}, "dip_in_reflectance": {"wavelength_nm": 390, "reflectance_percent": 19}, "interband_ε2": {"0.5 eV": 38, "0.75 eV": 30, "1 eV": 27, "1.25 eV": 28, "1.5 eV": 26, "2 eV": 12, "3 eV": 2.7, "5 eV": 4.7}, "plasmonic_quality_−ε1/ε2_at_633_nm": 0.88, "colour_CIELAB": {"L*": 87, "a*": -12, "b*": 27, "C*": 30}, "sunlight_absorbed_by_an_opaque_piece_percent": 42, "daylight_through_a_10_nm_film_percent": 49, "width_of_hyperbolic_range_eV": 0.0, "absorption_of_a_small_sphere_in_water_um2_per_um3": {"400 to 700 nm": 45, "700 to 1350 nm": 5.4}, "mean_interband_ε2_from_800_to_2500_nm": 29}, "ground_state": {"method": "r²SCAN", "program": "dft", "energy_above_hull_meV_per_atom": 28, "magnetic_order": "none"}, "notes_on_the_results": {"notes": ["The free electrons' plasma energy is 1.76 eV (1.8 across c and 1.7 along c). The mean ε₁ first rises through zero at 0.25 eV, but with an ε₂ of 64 that is too damped to count as a plasmon. The lowest zero that is sharp, or has little loss, is the plasmon at 5.37 eV. By axis, the lowest plasmons are: 5.38 eV (a zero at 0.24 eV is too damped) across c and 4.36 eV (a zero at 0.25 eV is too damped) along c.", "Up to 8 eV, the mean ε₂ of the transitions between bands has local peaks of 5.5 at 3.6 eV, 4.9 at 5.0 eV, 4.2 at 5.6 eV and 3.6 at 6.6 eV. It is already over 1 at 0.3 eV, the lowest energy that is looked at, so no onset is given. A clear window, in which it stays under 1 just above the plasmon, is looked for only where the plasmon lies under 5 eV.", "Between 0.5 and 5 eV, a small sphere of it in water absorbs with its most prominent peak at 2.55 eV, where its cross-section for each volume is 106 μm² per μm³ and ε is −3.4 + 2.5i. The sphere's plasmon needs ε₁ near −3.5 and a small ε₂.", "From 4.37 eV to 4.43 eV, ε₁ is negative for one polarisation and positive for another. But to count as hyperbolic it has to be larger in size than ε₂ in both, and no such range is 0.05 eV wide. Within that stretch it comes nearest at 4.39 eV, where ε is −0.24 + 3.3i across c and 0.27 + 3.0i along c.", "The remaining notes are on the crystal's structure and ground state.", "Spin–orbit coupling takes the ground state's density of states at the Fermi level from 0.14 to 0.09 per eV per atom."]}, "run_times": {"this_property": ["r²SCAN single point with independent-particle optics (12 atoms, 147 k-points, 245 bands, k·p interpolation between the k-points): 4.6 min on 4 vCPUs (Intel Xeon)."]}}